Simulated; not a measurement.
{"series": "The ions of ReOₙF2, in the gas", "what_changes": "the number of O ligands, n", "about": "These values are gathered from the members' own records, and the series may have further members that aren't given here. A pair of members is compared in the methods that have both. The methods disagree on it if two put it in opposite orders, each by more than any stated margin, and it's otherwise too close to tell if one is within that margin. Signs are counted likewise. A percentage is null where the mean size is within the margin. Agreement between methods doesn't show that they're right.", "quantities": [{"quantity": "the vertical ionisation energy, in eV", "methods_and_checks": ["Single points in PySCF, in a triple-zeta basis with diffuse functions (quadruple zeta for CCSD(T)), on ωB97X-D3(BJ) structures, with a shared spin–orbit shift and, unless the value is vertical, zero-point energy. A member may never have been made. The check that follows covers only the members that are marked as within it. On 24 measured vertical ionisation energies of transition metals' compounds (d⁰ and d¹⁰ halides and oxides, metallocenes and two carbonyls), ωB97M-V is off by a mean of 0.22 eV (2.3%), which passes the limit of 5% that was set beforehand, as do its trends."], "members": [{"member": "ReF2", "ωB97M-V": 9.89, "PBE0-D3(BJ)": 9.93, "r²SCAN-D4": 9.73, "B2GP-PLYP-D3(BJ)": 9.87, "CCSD(T)": 9.91}, {"member": "ReOF2", "note": "In the reference determinant of B2GP-PLYP-D3(BJ), ReOF2⁺ at the neutral's structure is a mixture of spins (⟨S²⟩ is 2.16, against 2.00 for a pure triplet), which makes B2GP-PLYP-D3(BJ) less sure.", "ωB97M-V": 9.81, "PBE0-D3(BJ)": 9.62, "r²SCAN-D4": 9.52, "B2GP-PLYP-D3(BJ)": 9.83, "CCSD(T)": 9.68}, {"member": "ReO2F2", "note": "ωB97M-V is 0.36 eV from CCSD(T) for this value, so the main value is unsure.", "ωB97M-V": 10.39, "PBE0-D3(BJ)": 10.25, "r²SCAN-D4": 9.93, "B2GP-PLYP-D3(BJ)": 9.81, "CCSD(T)": 10.03}], "agreement": {"margin": 0.05, "all methods": {"on_each_member's_sign": {"agree": 3, "disagree": 0}, "on_each_pair's_order": {"agree": 0, "disagree": 1, "too_close_to_tell": 2}}, "PBE0-D3(BJ) against ωB97M-V": {"on_each_member's_sign": {"agree": 3, "disagree": 0}, "on_each_pair's_order": {"agree": 3, "disagree": 0}, "mean_difference": -0.0967, "mean_absolute_difference_as_percent_of_the_mean_size": 1.2, "mean_absolute_difference_in_changes_between_members_as_percent_of_their_mean_size": 39.7}, "r²SCAN-D4 against ωB97M-V": {"on_each_member's_sign": {"agree": 3, "disagree": 0}, "on_each_pair's_order": {"agree": 3, "disagree": 0}, "mean_difference": -0.303, "mean_absolute_difference_as_percent_of_the_mean_size": 3.0, "mean_absolute_difference_in_changes_between_members_as_percent_of_their_mean_size": 51.7}, "B2GP-PLYP-D3(BJ) against ωB97M-V": {"on_each_member's_sign": {"agree": 3, "disagree": 0}, "on_each_pair's_order": {"agree": 0, "disagree": 1, "too_close_to_tell": 2}, "mean_difference": -0.193, "mean_absolute_difference_as_percent_of_the_mean_size": 2.1, "mean_absolute_difference_in_changes_between_members_as_percent_of_their_mean_size": 103.4}, "CCSD(T) against ωB97M-V": {"on_each_member's_sign": {"agree": 3, "disagree": 0}, "on_each_pair's_order": {"agree": 3, "disagree": 0}, "mean_difference": -0.157, "mean_absolute_difference_as_percent_of_the_mean_size": 1.7, "mean_absolute_difference_in_changes_between_members_as_percent_of_their_mean_size": 65.5}}}, {"quantity": "the adiabatic ionisation energy, in eV", "methods_and_checks": ["Single points in PySCF, in a triple-zeta basis with diffuse functions (quadruple zeta for CCSD(T)), on ωB97X-D3(BJ) structures, with a shared spin–orbit shift and, unless the value is vertical, zero-point energy. A member may never have been made. Each ion has the lowest form that any start reached. Other isomers weren't searched for, and may lie lower. The check that follows covers only the members that are marked as within it. On 23 measured adiabatic ionisation energies of transition metals' compounds (small oxides, carbonyls, Cp compounds and three monofluorides), ωB97M-V is off by a mean of 0.22 eV (2.9%), which passes the limit of 5% that was set beforehand, as do its trends."], "members": [{"member": "ReF2", "ωB97M-V": 9.08, "PBE0-D3(BJ)": 9.12, "r²SCAN-D4": 8.97, "B2GP-PLYP-D3(BJ)": 9.13, "CCSD(T)": 9.26}, {"member": "ReOF2", "note": "The methods disagree on the spin of ReOF2⁺: the singlet is lower in B2GP-PLYP-D3(BJ), by up to 0.04 eV. The relaxed ReOF2⁺ is taken as the triplet in every method.", "ωB97M-V": 9.71, "PBE0-D3(BJ)": 9.51, "r²SCAN-D4": 9.44, "B2GP-PLYP-D3(BJ)": 9.72, "CCSD(T)": 9.63}, {"member": "ReO2F2", "ωB97M-V": 9.46, "PBE0-D3(BJ)": 9.31, "r²SCAN-D4": 9.1, "B2GP-PLYP-D3(BJ)": 9.04, "CCSD(T)": 9.25}], "agreement": {"margin": 0.05, "all methods": {"on_each_member's_sign": {"agree": 3, "disagree": 0}, "on_each_pair's_order": {"agree": 2, "disagree": 1}}, "PBE0-D3(BJ) against ωB97M-V": {"on_each_member's_sign": {"agree": 3, "disagree": 0}, "on_each_pair's_order": {"agree": 3, "disagree": 0}, "mean_difference": -0.103, "mean_absolute_difference_as_percent_of_the_mean_size": 1.4, "mean_absolute_difference_in_changes_between_members_as_percent_of_their_mean_size": 38.1}, "r²SCAN-D4 against ωB97M-V": {"on_each_member's_sign": {"agree": 3, "disagree": 0}, "on_each_pair's_order": {"agree": 3, "disagree": 0}, "mean_difference": -0.247, "mean_absolute_difference_as_percent_of_the_mean_size": 2.6, "mean_absolute_difference_in_changes_between_members_as_percent_of_their_mean_size": 39.7}, "B2GP-PLYP-D3(BJ) against ωB97M-V": {"on_each_member's_sign": {"agree": 3, "disagree": 0}, "on_each_pair's_order": {"agree": 2, "disagree": 1}, "mean_difference": -0.12, "mean_absolute_difference_as_percent_of_the_mean_size": 1.7, "mean_absolute_difference_in_changes_between_members_as_percent_of_their_mean_size": 74.6}, "CCSD(T) against ωB97M-V": {"on_each_member's_sign": {"agree": 3, "disagree": 0}, "on_each_pair's_order": {"agree": 2, "disagree": 0, "too_close_to_tell": 1}, "mean_difference": -0.0367, "mean_absolute_difference_as_percent_of_the_mean_size": 1.7, "mean_absolute_difference_in_changes_between_members_as_percent_of_their_mean_size": 61.9}}}, {"quantity": "the adiabatic electron affinity, in eV", "methods_and_checks": ["Single points in PySCF, in a triple-zeta basis with diffuse functions (quadruple zeta for CCSD(T)), on ωB97X-D3(BJ) structures, with a shared spin–orbit shift and, unless the value is vertical, zero-point energy. A member may never have been made. Each ion has the lowest form that any start reached. Other isomers weren't searched for, and may lie lower. The check that follows covers only the members that are marked as within it. On 36 measured adiabatic electron affinities of transition metals' compounds (mostly oxides and carbonyls, with only two halides), ωB97M-V is off by a mean of 0.20 eV (9.8%), which passes the limit of 12% that was set beforehand, as do its trends."], "members": [{"member": "ReF2", "ωB97M-V": 2.09, "PBE0-D3(BJ)": 1.71, "r²SCAN-D4": 1.63, "B2GP-PLYP-D3(BJ)": 1.96, "CCSD(T)": 1.92}, {"member": "ReOF2", "note": "The methods disagree on the spin of ReOF2⁻: the singlet is lower in B2GP-PLYP-D3(BJ), by up to 0.06 eV. The relaxed ReOF2⁻ is taken as the triplet in every method.", "ωB97M-V": 1.67, "PBE0-D3(BJ)": 1.62, "r²SCAN-D4": 1.55, "B2GP-PLYP-D3(BJ)": 1.54, "CCSD(T)": 1.67}, {"member": "ReO2F2", "ωB97M-V": 2.74, "PBE0-D3(BJ)": 2.55, "r²SCAN-D4": 2.45, "B2GP-PLYP-D3(BJ)": 2.61, "CCSD(T)": 2.76}], "agreement": {"margin": 0.05, "all methods": {"on_each_member's_sign": {"agree": 3, "disagree": 0}, "on_each_pair's_order": {"agree": 3, "disagree": 0}}, "PBE0-D3(BJ) against ωB97M-V": {"on_each_member's_sign": {"agree": 3, "disagree": 0}, "on_each_pair's_order": {"agree": 3, "disagree": 0}, "mean_difference": -0.207, "mean_absolute_difference_as_percent_of_the_mean_size": 9.5, "mean_absolute_difference_in_changes_between_members_as_percent_of_their_mean_size": 30.8}, "r²SCAN-D4 against ωB97M-V": {"on_each_member's_sign": {"agree": 3, "disagree": 0}, "on_each_pair's_order": {"agree": 3, "disagree": 0}, "mean_difference": -0.29, "mean_absolute_difference_as_percent_of_the_mean_size": 13.4, "mean_absolute_difference_in_changes_between_members_as_percent_of_their_mean_size": 31.8}, "B2GP-PLYP-D3(BJ) against ωB97M-V": {"on_each_member's_sign": {"agree": 3, "disagree": 0}, "on_each_pair's_order": {"agree": 3, "disagree": 0}, "mean_difference": -0.13, "mean_absolute_difference_as_percent_of_the_mean_size": 6.0, "mean_absolute_difference_in_changes_between_members_as_percent_of_their_mean_size": 0.0}, "CCSD(T) against ωB97M-V": {"on_each_member's_sign": {"agree": 3, "disagree": 0}, "on_each_pair's_order": {"agree": 3, "disagree": 0}, "mean_difference": -0.05, "mean_absolute_difference_as_percent_of_the_mean_size": 2.9, "mean_absolute_difference_in_changes_between_members_as_percent_of_their_mean_size": 17.8}}}, {"quantity": "the peak of the total cross section for ionisation by electrons, in Å²", "methods_and_checks": ["The binary-encounter-Bethe (BEB) model, on PySCF's Hartree–Fock orbitals with its threshold moved to DFT's ionisation energy, or on G₀W₀'s levels from ωB97X-D3(BJ). Both have core potentials beyond Ne. On 1 measured peak cross section of a transition metal's compound, BEB on Hartree–Fock's levels is off by 0.30 Å² (2.0%), but that is too few to judge."], "members": [{"member": "ReF2", "BEB on Hartree–Fock's levels": 6.8, "BEB on G₀W₀'s levels": 7.98}, {"member": "ReOF2", "BEB on Hartree–Fock's levels": 7.12, "BEB on G₀W₀'s levels": 8.67}, {"member": "ReO2F2", "BEB on Hartree–Fock's levels": 7.71, "BEB on G₀W₀'s levels": 9.45}], "agreement": {"BEB on G₀W₀'s levels against BEB on Hartree–Fock's levels": {"on_each_member's_sign": {"agree": 3, "disagree": 0}, "on_each_pair's_order": {"agree": 3, "disagree": 0}, "mean_difference": 1.49, "mean_absolute_difference_as_percent_of_the_mean_size": 20.7, "mean_absolute_difference_in_changes_between_members_as_percent_of_their_mean_size": 61.5}}}, {"quantity": "the mean static electronic polarisability, in Å³", "methods_and_checks": ["ωB97M-V without its VV10 term, in PySCF, with all electrons in x2c-TZVPPall and diffuse functions. The polarisability is the electronic part alone, from the dipole in small static fields. The check that follows covers only the members that are marked as within it. On 16 measured polarisabilities (of hydrides, halides, three metallocenes and OsO4), ωB97M-V is off by a mean of 0.31 Å³ (3.6%), which passes the limit of 6% that was set beforehand, as do its trends."], "members": [{"member": "ReF2", "ωB97M-V": 5.77}, {"member": "ReOF2", "ωB97M-V": 6.16}, {"member": "ReO2F2", "ωB97M-V": 6.39}]}]}